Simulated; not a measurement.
{"step": "Ir(Me-amd)(CO)2* → Ir(Me-amd)(CO)* + CO*", "covered_by": "Al*, 18 in the cell, or 11.2 a nm²", "abbreviations": {"Me-amd": "N,N'-dimethylacetamidinate, C4H9N2"}, "face": "Ir(111)", "about": "Part of a network of reactions for the thermal atomic layer deposition of Ir on itself. The slab was cut from the crystal at rev-vdW-DF2's lattice (a = 3.859 Å), and is 11.1 Å thick, with its lowest 67% of atoms held. In rev-vdW-DF2's tests of this slab with Cl, CO and an adatom, a finer k-mesh than the energies' moved an energy of adsorption by up to 0.02 eV (1.0%), a wider cell (where the site was the same) by 0.05 eV (2.3%), and more held layers by 0.06 eV (2.9%), where the percentages are of those energies' mean size.", "method": "Plane-wave PAW DFT in our DFT code. rev-vdW-DF2 made the structures and vibrations, from starts that learned potentials proposed, and r²SCAN+rVV10, optB88-vdW and RPBE are single points on those structures. optB88-vdW is close kin to rev-vdW-DF2, so their agreement shows little. RPBE has no dispersion, so it binds large fragments too weakly, to the slab and to each other. A star marks what is adsorbed. Energies are electronic, with no zero-point energy unless they say so. PET-MAD ran with D3 dispersion. The slab is Ir150, with its lowest 100 atoms held, in a cell of 1.61 nm² by 32.5 Å, with a dipole correction. Its k-mesh is 2×2 shifted for structures and 3×3 shifted for energies, which are extrapolated from a Gaussian smearing of 0.2 eV. Each energy had a search for lower electronic states. rev-vdW-DF2's also tested for a magnet, and the other methods have spin only where it found one. In a bond or a structure the slab's atoms are marked (s) and the layer's (l), and z is from the slab's highest atom under the layer alone. Atoms count as bonded within 1.22 times the sum of their covalent radii plus 0.1 Å, and hollows of different stacking aren't told apart. Wavenumbers are with the slab held still, so by the reduced mass the stretch of a bond to one of its atoms is too low, by up to about half where that atom is much the lighter. The layer is held still too, so the stretch of a heavy atom's bond to one of its light atoms can be several times too low. The layer serves as the surface. Its atoms stay near their places in the lowest arrangement found in which all touch the slab, and none of the slab's moves by over about 1.8 Å. Each energy is taken against that layer alone. Whatever the equation names is added to the whole layer. Whether such a layer would form, or last at a process's temperature, isn't tested here. Each reactant and product is at its lowest found, in a cell of its own with the whole layer.", "the_layer_alone_in_rev-vdW-DF2": {"copies_by_their_bonds": {"Al to 3 Ir": 18}, "contacts_of_bonding_length_between_copies": {"Al–Al": 33}}, "search": "The learned potential PET-MAD began 36 scans and 80 guesses with the bonds half made, and refined the lowest. Another search began from a low pose of Ir(Me-amd)(CO)2* that DFT had relaxed. DFT tried only the lowest few paths, and a lower one may exist. Moves between sites are taken to be faster than the step.", "known_errors": ["Against 15 barriers of small molecules on Ru, Rh, Ir and NiAl, derived from measurements (three are those of functionals that match molecular beams, one of them RPBE), the mean absolute error was 0.41 eV (46% of the mean size) in rev-vdW-DF2, 0.50 (55%) in r²SCAN+rVV10, 0.35 (39%) in optB88-vdW and 0.16 (18%) in RPBE. On average rev-vdW-DF2 put the 7 from the gas 0.56 eV (77%) too low, the 5 splittings on the surface 0.29 eV (31%) too low and the 3 recombinations 0.28 eV (22%) too high. In rev-vdW-DF2, 29 differences between them of over 0.2 eV (0.87 on average) were 58% off, and 86% had the right sign. So rev-vdW-DF2 missed our pass mark (0.2 eV and 25%, with differences under 50% off and 85% right in sign). RPBE met it. Trends between faces are barely tested. No measured case had a halogen, a precursor or a large ligand, or was on Mo or a silicide.", "In all 26 whole reactions that were checked against tabulated enthalpies (of metal halides, carbonyls and RuO₄), all four methods put the way from the gaseous precursor to the film too far uphill, by a mean 1.6 to 1.9 eV a molecule (47% to 57% of the mean size). Their spread doesn't show this error, and how it's shared among the steps is unknown.", "That check is of clean faces. Among spectators only two values were checked, water's binding among O on Ru and CO's barrier to burning among O on Rh (with 0.44 of a layer, against the measured 0.5), and the mean absolute error was 0.18 eV (20% of the mean size) in rev-vdW-DF2, 0.33 (37%) in r²SCAN+rVV10, 0.18 (21%) in optB88-vdW and 0.27 (30%) in RPBE. These are too few for a pass.", "A lower arrangement may exist. A fragment that is no step's reactant has seldom had such a start.", "Of 161 random states and tops on covered faces, a search twice as long from another seed found one lower by over 0.1 eV for 29 (18%), by 1.12 eV at most, and only a higher one for 25. It found one for 1 of the 2 that had none.", "In 14 random cases with no spin in the narrower cells, VASP's r²SCAN+rVV10 gave the saddles' heights over their two ends within 0.008 eV of this program's on average (1.0% of their mean size), and 0.04 eV at worst."], "outcome": "The top is a saddle that was converged on DFT's forces, with a negative curvature along its mode. DFT relaxations from its two sides gave the structures before and after it. Those could stop at 0.05 eV/Å, so either may be a shelf and no true minimum.", "top_above_the_reactants_eV": {"covered": {"rev-vdW-DF2": 1.06, "r²SCAN+rVV10": 1.17, "optB88-vdW": 0.99, "RPBE": 1.09, "range": "0.18 eV, 17% of their mean size (0.18 eV without RPBE)"}, "clean": {"rev-vdW-DF2": 0.07, "r²SCAN+rVV10": -0.04, "optB88-vdW": 0.14, "RPBE": 0.82}}, "top_above_the_free_molecule_eV": {"covered": {"rev-vdW-DF2": -3.0, "r²SCAN+rVV10": -3.48, "optB88-vdW": -3.18, "RPBE": -0.93, "range": "2.55 eV, 96% of their mean size (0.48 eV without RPBE)", "signs": "agree"}, "clean": {"rev-vdW-DF2": -3.32, "r²SCAN+rVV10": -4.0, "optB88-vdW": -3.21, "RPBE": -0.64}}, "rise_of_the_top_from_the_clean_face_eV": {"rev-vdW-DF2": 0.32, "r²SCAN+rVV10": 0.52, "optB88-vdW": 0.03, "RPBE": -0.29, "range": "0.81 eV, 279% of their mean size (0.49 eV without RPBE)", "signs": "differ, but only by RPBE's"}, "rates": {"about": "By transition-state theory, at kT/h over the highest in free energy of the top and the two sides, with no tunnelling, diffusion or count of equivalent paths. Where two fragments meet, a constant is per site, and is to be multiplied by both coverages. The adsorbate's atoms vibrate harmonically on a rigid slab, with imaginary modes and those under 50 cm⁻¹ raised to that, which understates the entropy of what is loosely bound. They leave out the layer's own vibrations and the entropy of its arrangements. The products apart have no energy here, so no rise to them is counted.", "°C": [200, 300, 400], "forward": {"rev-vdW-DF2_zero_point_change_to_the_top_eV": -0.05, "rev-vdW-DF2_prefactor_over_the_top_at_300_°C_per_s": "8.8e+12", "log10_rate_constant_per_s": {"rev-vdW-DF2": [2.1, 4.0, 5.4], "r²SCAN+rVV10": [0.9, 3.1, 4.6], "optB88-vdW": [2.9, 4.7, 6.0], "RPBE": [1.8, 3.8, 5.2], "range": [2.0, 1.6, 1.4], "range_without_RPBE": [2.0, 1.6, 1.4]}}, "from_the_gas": {"about": "Of an ideal gas that is trapped at every collision, and then either leaves or takes this step, on 15 sites a nm².", "collisions_per_site_and_s_at_10_Pa": [4400.0, 4000.0, 3700.0], "log10_chance_per_collision": {"rev-vdW-DF2": [0.0, 0.0, 0.0], "r²SCAN+rVV10": [0.0, 0.0, 0.0], "optB88-vdW": [0.0, 0.0, 0.0], "RPBE": [0.0, -0.4, -1.3], "range": [0.0, 0.4, 1.3], "range_without_RPBE": [0.0, 0.0, 0.0]}}}, "in_rev-vdW-DF2": {"apart": {"Ir(Me-amd)(CO)2*": "Ir to 4 Al; N to 2 Al (×2)"}, "along_the_path": {"before": {"eV_against_the_top_on_the_structures_mesh": -1.06, "parting_Ir1–C17_Å": 1.91, "bonded": "Ir to 4 Al; N to 2 Al (×2)"}, "top": {"eV_against_the_top_on_the_structures_mesh": 0.0, "parting_Ir1–C17_Å": 2.8, "bonded": "Ir to 4 Al; N to 2 Al (×2); C to 1 Al"}, "after": {"eV_against_the_top_on_the_structures_mesh": -0.03, "parting_Ir1–C17_Å": 3.38, "bonded": "Ir to 4 Al; N to 2 Al (×2); C to 1 Al"}}, "at_the_top": {"bonds_to_the_slab_Å": {"Ir1–Al(l)": [2.47, 2.51, 2.62, 2.62], "N6–Al(l)": [2.0, 2.08], "N12–Al(l)": [1.95, 2.02], "C17–Al(l)": [2.04]}, "own_bonds_Å": {"C2–N6": 1.48, "Ir1–C7": 2.29, "N6–C7": 1.51, "C7–C8": 1.52, "C7–N12": 1.5, "N12–C13": 1.48, "C17–O18": 1.16, "Ir1–C19": 1.89, "C19–O20": 1.16}, "bader_charge_e": -4.29, "bader_charges_e": {"Ir1": -1.66, "C2": 0.28, "N6": -1.45, "C7": 0.41, "C8": 0.03, "N12": -1.49, "C13": 0.28, "C17": 0.61, "O18": -1.09, "C19": 0.87, "O20": -1.12}, "work_function_eV": {"the_layer_alone": 4.57, "with_it": 4.27}, "wavenumbers_cm-1": "62i 42 49 59 99 104 108 126 149 159 182 211 240 254 268 290 294 301 343 354 362 380 405 432 440 470 470 566 588 701 809 979 1009 1018 1046 1083 1087 1094 1128 1176 1353 1384 1395 1403 1412 1432 1433 1451 1472 1908 1940 2871 2885 2889 2940 2943 2998 2998 3036 3067", "structure_Å": "Ir1 0.00 0.00 3.57; C2 -0.27 -3.72 4.45; H3 0.34 -4.19 5.23; H4 -0.82 -4.53 3.94; H5 -1.03 -3.06 4.91; N6 0.56 -2.99 3.45; C7 1.29 -1.82 4.06; C8 1.49 -1.96 5.56; H9 0.55 -2.11 6.08; H10 1.93 -1.04 5.97; H11 2.17 -2.80 5.79; N12 2.60 -1.60 3.35; C13 3.59 -0.87 4.17; H14 4.45 -0.62 3.53; H15 3.97 -1.48 5.00; H16 3.18 0.07 4.55; C17 1.22 2.50 3.90; O18 1.37 2.73 5.02; C19 -1.23 -0.22 4.98; O20 -1.95 -0.32 5.89; Al(l) 1.99 -0.33 1.91; Al(l) -1.85 0.68 2.01; Al(l) 0.72 1.96 1.99; Al(l) -0.53 -1.89 2.07; Al(l) 1.00 -4.28 1.98; Al(l) 3.39 -2.68 1.93"}}, "notes": ["Ir(Me-amd)(CO)2* is bound differently on the clean face (Ir to 3 Ir; C to 1 Ir (×2)), so the two faces' values are of unlike states.", "The two faces' tops are bound in unlike ways, so their difference includes a change of path.", "Where a top lies below the reactants or the products, the barrier is only the rise to the higher of those."], "doubts": ["Some of these results are doubtful; see the notes after them."], "notes_on_the_results": {"doubts": ["Ir(Me-amd)(CO)2* moves an atom of the slab or the layer by 1.22 Å, so it doesn't simply lie on the face as that was cut.", "In rev-vdW-DF2 2 of 5 starts of Ir(Me-amd)(CO)2* didn't stay as they were. The lowest of those became Ir(CO)2* + Me-amd*, 0.00 eV below the given state, which may be short-lived.", "The top moves an atom of the slab or the layer by 1.18 Å, so it doesn't simply lie on the face as that was cut."]}, "run_times": ["a search for a fragment's layers with the learned potential PET-MAD (181 atoms): 2,520 s on 16 vCPUs (AMD EPYC).", "anneals by molecular dynamics, and relaxations with a learned potential, and not DFT (168 atoms): 87 s on one shared H100.", "relaxations with a learned potential, and not DFT (168 atoms): 2 s on one shared H100.", "rev-vdW-DF2 relaxation of a slab in our DFT code, 5 runs (168 atoms): 169 to 457 s each on 16 vCPUs (AMD EPYC, Intel Xeon).", "a run of our DFT code that needed more memory, 3 runs (168 to 188 atoms): 239 to 362 s each on 16 vCPUs (AMD EPYC).", "rev-vdW-DF2 single point on a slab in our DFT code, with a search for lower electronic states, 2 runs (168 atoms): 1,373 to 1,501 s each on 32 vCPUs (AMD EPYC, Intel Xeon).", "a search for a fragment's poses with the learned potential PET-MAD (188 atoms): 6,034 s on 16 vCPUs (Intel Xeon).", "a search for a step's saddles with the learned potential PET-MAD, 2 runs (188 atoms): 4,997 to 12,296 s each on 16 vCPUs (Intel Xeon).", "rev-vdW-DF2 search for a saddle and its ends in our DFT code, with the learned potential PET-MAD choosing the steps, 2 runs (188 atoms): 3,187 to 7,338 s each on 16 vCPUs (AMD EPYC, Intel Xeon).", "r²SCAN+rVV10 single point on a slab in our DFT code, with a search for lower electronic states, 2 runs (168 to 188 atoms): 1,197 to 1,782 s each on 16 vCPUs (AMD EPYC, Intel Xeon).", "optB88-vdW single point on a slab in our DFT code, with a search for lower electronic states, 2 runs (168 to 188 atoms): 303 to 572 s each on 16 vCPUs (AMD EPYC, Intel Xeon).", "RPBE single point on a slab in our DFT code, with a search for lower electronic states, 2 runs (168 to 188 atoms): 203 to 230 s each on 16 vCPUs (AMD EPYC).", "rev-vdW-DF2 single point on a slab in our DFT code, with a search for lower electronic states (168 atoms): 144 s on 16 vCPUs (AMD EPYC).", "a run of our DFT code that needed more memory (188 atoms): 890 s on 32 vCPUs (AMD EPYC).", "rev-vdW-DF2 single point on a slab in our DFT code, with a search for lower electronic states (188 atoms): 1,021 s on 60 vCPUs (AMD EPYC).", "rev-vdW-DF2 force constants of an adsorbate by finite differences in our DFT code, 4 runs (188 atoms): 1,749 to 4,035 s each on 16 vCPUs (AMD EPYC, Intel Xeon)."]}